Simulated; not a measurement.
{"formula": "TaPt2Cu", "space_group": "I4/mmm", "property": "relaxed structure and formation energy", "method": {"name": "r²SCAN", "program": "dft", "known_error": "On alloys and other crystals with few anions or none in our tests, it missed measured formation enthalpies by 0.05 eV per atom and volumes by 1.5% on average. Its competing phases and elements may have used any of our builds. Put on one zero, their energies agreed within 0.13 meV per atom in nine of ten, but about one magnetic run in fifty ended in another state."}, "notes": ["A learned potential took the relaxation's first steps, and DFT finished it. No distortion of lower symmetry was looked for, except any that an order of spins or orbitals brings, so the crystal may be unstable against one.", "The values with spin–orbit coupling rest on a further run, with no atom moved. All the others leave it out.", "The hull is built from a list of measured and predicted phases of these elements, in the same method. Most of those were relaxed by a learned potential and then loosely by DFT, which in a few left the potential's cell as it was.", "In our tests the cohesive energies of 22 transition metals missed by 0.4 eV per atom on average, and a compound carries its elements' errors in proportion.", "The states at the Fermi level are averaged over about 0.1 eV.", "The formation energy is relative to bcc Ta, fcc Pt and fcc Cu."], "values": {"formation_energy_eV_per_atom": -0.619, "energy_above_hull_meV_per_atom": 23, "cohesive_energy_eV_per_atom": 6.42, "band_gap_eV": 0.0, "states_at_fermi_level_per_eV_per_atom": 0.32, "unenhanced_sommerfeld_coefficient_mJ_per_K2_per_mol_of_atoms": 0.74, "density_g_per_cm3": 17.84, "volume_Å3_per_atom": 14.77, "magnetic_order": "none", "formation_energy_with_spin_orbit_eV_per_atom": -0.614, "band_gap_with_spin_orbit_eV": 0.0, "states_at_fermi_level_with_spin_orbit_per_eV_per_atom": 0.25, "dimensions_of_bonding": 3, "is_polar": false, "nearest_neighbours_Å": {"Pt–Cu": 2.75, "Ta–Pt": 2.75}, "neighbours": {"Ta": "8 Pt at 2.75 Å and 4 Cu at 2.77 Å [cuboctahedron]", "Pt": "4 Ta at 2.75 Å, 4 Cu at 2.75 Å and 4 Pt at 2.77 Å [cuboctahedron]", "Cu": "8 Pt at 2.75 Å and 4 Ta at 2.77 Å [cuboctahedron]"}, "shortest_distances_of_other_pairs_Å": {"Ta–Ta": 3.92, "Cu–Cu": 3.92}, "lowest_mixture_of_other_formulas": [{"formula": "TaPt2", "space_group": "Cmcm", "share_of_atoms": 0.75, "formation_energy_eV_per_atom": -0.817, "structure_is_from": "the Materials Project"}, {"formula": "Cu", "share_of_atoms": 0.25}], "energy_above_that_mixture_meV_per_atom": -7}, "structure": {"cell": {"a": 3.915, "c": 7.707}, "sites": [["Ta", "2a", 0, 0, 0], ["Pt", "4d", 0, 0.5, 0.25], ["Cu", "2b", 0, 0, 0.5]], "relaxed_in": "r²SCAN", "before_relaxation": {"source": "a calculated one from the Alexandria database", "space_group": "I4/mmm", "cell": {"a": 3.95, "c": 7.771}, "sites": [["Ta", "2a", 0, 0, 0], ["Pt", "4d", 0, 0.5, 0.25], ["Cu", "2b", 0, 0, 0.5]]}}, "notes_on_the_results": {"notes": ["The crystal lies 23 meV per atom above another structure of this formula, one from OQMD in space group Pmmn. That structure has a formation energy of −0.642 eV per atom and 14.8 Å³ per atom, and is listed with 8 atoms in its primitive cell. On its own mesh of k-points, that structure's gap is zero in r²SCAN.", "No lower state came from starting with parallel or opposed spins."]}, "run_times": {"relaxation_and_ground_state": ["The learned potential PET-MAD, first guess at the structure, which DFT may not use (4 atoms): 12 s on 4 vCPUs (AMD EPYC).", "r²SCAN single point, 8 runs: from 6 s (4 atoms, 600 k-points, light settings) to 34 s (8 atoms, 300 k-points, spin-polarised, light settings) on 4 vCPUs (Intel Xeon), summing to 2.1 min.", "r²SCAN relaxation (4 atoms, 600 k-points, 4 steps): 14 s on 4 vCPUs (Intel Xeon).", "r²SCAN relaxation (4 atoms, 3,456 k-points, 5 steps): 16 s on 16 vCPUs (Intel Xeon).", "r²SCAN single point with band energies (4 atoms, 800 k-points, bands at 301 k-points): 18 s on 4 vCPUs (Intel Xeon).", "r²SCAN single point with density of states (4 atoms, 15×15×15 k-mesh): 32 s on 4 vCPUs (Intel Xeon).", "r²SCAN+SOC single point with density of states (4 atoms, 15×15×15 k-mesh): 37 s on 16 vCPUs (Intel Xeon).", "Together these used 28 vCPU-minutes."]}}